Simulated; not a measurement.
{"formula": "Na4(AsO4)(OH)", "space_group": "Pnma", "property": "band gap under pressure", "method": {"name": "r²SCAN, from cells of slightly less and more volume with the shape and atoms relaxed, at 0 K", "program": "dft", "known_error": "In our tests of r²SCAN on nine mostly stiff crystals without moments, the gap's dE/d ln V was on average 1.0 eV from the measured one and its dE/dP 7 meV per GPa, though a soft crystal's error per GPa can be many times that."}, "notes": ["The remaining notes are on the crystal's structure and ground state.", "The gap in r²SCAN is typically 20 to 30% too narrow, by our tests."], "structure": {"cell": {"a": 8.899, "b": 7.38, "c": 8.23}, "sites": [["Na", "4a", 0, 0, 0], ["Na", "4c", 0.1285, 0.25, 0.2609], ["Na", "8d", 0.1281, 0.5147, 0.6526], ["H", "4c", 0.3353, 0.25, 0.4518], ["As", "4c", 0.3618, 0.25, 0.8516], ["O", "4c", 0.0155, 0.25, 0.5233], ["O", "4c", 0.2073, 0.25, 0.9715], ["O", "4c", 0.3838, 0.25, 0.3472], ["O", "8d", 0.1297, 0.5622, 0.2349]], "relaxed_in": "r²SCAN", "starting_structure": "a calculated one from the Materials Project"}, "values": {"gap_slope_with_pressure_meV_per_GPa": 53.5, "gap_slope_with_log_volume_eV": -2.72, "least_direct_gap_slope_with_log_volume_eV": -2.81, "hydrostatic_bulk_modulus_GPa": 50.8}, "ground_state": {"method": "r²SCAN", "program": "dft", "energy_above_hull_meV_per_atom": 0, "band_gap_eV": 4.34, "magnetic_order": "none"}, "notes_on_the_results": {"notes": ["With 2% less and more volume (steps of 0.02 in ln V), and the shape and atoms relaxed, the pressure changes by +1.07 and −0.96 GPa, which is a bulk modulus of 50.8 GPa. Each 1% of volume changes a by 0.42%, b by 0.24% and c by 0.34%.", "The r²SCAN gap changes by +53 meV when squeezed and by −56 meV when stretched, so dE/d ln V is −2.72 eV and dE/dP is 53.5 meV per GPa.", "The least direct gap changes by +55 meV when squeezed and by −57 meV when stretched, so its dE/d ln V is −2.81 eV and its dE/dP is 55.3 meV per GPa."]}, "run_times": {"this_property": ["r²SCAN relaxation in a fixed cell, 6 runs (44 atoms, 72 k-points): from 14 s (1 step) to 73 s (5 steps) on 16 vCPUs, summing to 3.2 min.", "r²SCAN single point with band energies, 3 runs (44 atoms, 3×3×3 k-mesh): from 13 s (bands at 34 k-points) to 14 s (bands at 35 k-points) on 16 vCPUs (AMD EPYC), summing to 41 s.", "Together these used 62 vCPU-minutes."]}}